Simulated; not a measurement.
{"formula": "Hf5ZnSb3", "space_group": "P6_3/mcm", "property": "Raman spectrum", "method": {"name": "harmonic modes at Γ, from force constants by perturbation theory in r²SCAN", "program": "The DFT code, with our own scripts for the modes and their symmetries", "known_error": "In our tests on 8 metals, half of 23 measured Raman lines were met within 2.1%, but three were 13 to 15% off."}, "notes": ["Only a few kinds of bond are examined in naming a mode's motion, so it may also stretch others.", "The lines' areas aren't calculated.", "The k-points can move a metal's low modes far: in our tests a denser mesh raised one by half in one metal, and made a large imaginary one real in another.", "The values leave out spin–orbit coupling."], "caution": "Some of these results are doubtful; see the notes after them.", "values": {"lines_allowed_by_symmetry": 10, "strongest_line_cm-1": null, "strongest_line_percent_of_area": null, "strongest_line_efficiency_1e-9_per_cm_per_sr": null, "total_efficiency_1e-9_per_cm_per_sr": null, "lines": [{"frequency_cm-1": 77, "symmetry": "E2g", "kinetic_energy_and_motion": "Hf 74%, Sb 26%"}, {"frequency_cm-1": 90, "symmetry": "E1g", "kinetic_energy_and_motion": "Hf 68%, Sb 32%"}, {"frequency_cm-1": 110, "symmetry": "E2g", "kinetic_energy_and_motion": "Hf 90%"}, {"frequency_cm-1": 112, "symmetry": "A1g", "kinetic_energy_and_motion": "Hf 70%, Sb 30%"}, {"frequency_cm-1": 120, "symmetry": "E1g", "kinetic_energy_and_motion": "Hf 98%"}, {"frequency_cm-1": 136, "symmetry": "E2g", "kinetic_energy_and_motion": "Hf 97%"}, {"frequency_cm-1": 164, "symmetry": "E1g", "kinetic_energy_and_motion": "Sb 66%, Hf 34%; stretches Hf–Sb"}, {"frequency_cm-1": 165, "symmetry": "E2g", "kinetic_energy_and_motion": "Sb 89%; stretches Hf–Sb"}, {"frequency_cm-1": 181, "symmetry": "A1g", "kinetic_energy_and_motion": "Sb 70%, Hf 30%; stretches Hf–Sb"}, {"frequency_cm-1": 182, "symmetry": "E2g", "kinetic_energy_and_motion": "Sb 71%, Hf 29%; stretches Hf–Sb"}], "optical_modes_by_where_symmetry_allows_them": {"Raman": "2A1g + 3E1g + 5E2g", "infrared": "3A2u + 5E1u", "neither Raman nor infrared": "3A2g + B1g + 4B1u + 2B2g + 2B2u + 4E2u"}}, "structure": {"cell": {"a": 8.557, "c": 5.748}, "sites": [["Hf", "4d", "1/3", "2/3", 0], ["Hf", "6g", 0.2679, 0, 0.25], ["Zn", "2b", 0, 0, 0], ["Sb", "6g", 0.6137, 0, 0.25]], "relaxed_in": "r²SCAN", "starting_structure": "a calculated one from the Materials Project"}, "ground_state": {"method": "r²SCAN", "program": "dft", "energy_above_hull_meV_per_atom": 0, "magnetic_order": "none"}, "notes_on_the_results": {"notes": ["In r²SCAN the crystal has no gap, so any laser would be in resonance.", "A separate calculation of its harmonic spectrum, by frozen waves, found no imaginary mode at its own wavevectors."]}, "run_times": {"this_property": ["r²SCAN DFPT Γ-point phonons with their ground state (18 atoms, 324 k-points): 6.0 min on one H100 GPU."]}}